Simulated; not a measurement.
{"formula": "Sr3PtCu", "space_group": "P2_1/m", "property": "optical response and colour of a metal", "method": {"name": "r²SCAN", "program": "dft", "known_error": "In our tests on 21 metals, its reflectance near 633 nm missed the measured one by 4 percentage points in the median, but by 19 to 28 in copper, TiN and AuAl₂, and in an earlier test by 38 in VN."}, "notes": ["The spectrum is that of independent particles, without local fields or spin–orbit coupling. The free electrons' damping isn't calculated, but taken as 0.1 eV. The transitions between bands are smeared by 0.1 eV, and their lifetimes, which would smooth peaks and dips, are left out.", "A reflectance is a flat surface's at normal incidence, and the colour is that of its mirror reflection in daylight. They and ε are means over polarisations. The film is free-standing and has that mean ε, and the sunlight is AM1.5G. The sphere is far smaller than the wavelength, and a value for a range is a mean over photon energy.", "r²SCAN puts the filled d bands of Cu too high, so any transitions from them begin too low, in a true metal by some tenths of an eV.", "The lowest plasmon is taken as the first energy at which ε₁ rises through zero with an ε₂ under 2, or under 5 if that zero is sharp. The strongest peak of energy loss can lie far higher."], "values": {"unscreened_plasma_energy_of_free_electrons_eV": 3.03, "least_unscreened_plasma_energy_over_polarisations_eV": 2.68, "polarisation_of_plasmon_and_onset": "in the direction in which the crystal conducts best", "lowest_plasmon_eV": 7.04, "interband_onset_eV": null, "reflectance_percent": {"450 nm": 38, "550 nm": 44, "633 nm": 47, "650 nm": 47}, "permittivity_at_633_nm": {"ε1": -2.0, "ε2": 10}, "interband_ε2": {"0.5 eV": 34, "0.75 eV": 22, "1 eV": 19, "1.25 eV": 16, "1.5 eV": 11, "2 eV": 10, "3 eV": 6.8, "5 eV": 3.3}, "plasmonic_quality_−ε1/ε2_at_633_nm": 0.19, "colour_CIELAB": {"L*": 72, "a*": 2, "b*": 7, "C*": 7}, "sunlight_absorbed_by_an_opaque_piece_percent": 48, "daylight_through_a_10_nm_film_percent": 46, "width_of_hyperbolic_range_eV": 0.0, "absorption_of_a_small_sphere_in_water_um2_per_um3": {"400 to 700 nm": 30, "700 to 1350 nm": 11}, "mean_interband_ε2_from_800_to_2500_nm": 19}, "structure": {"cell": {"a": 7.311, "b": 4.212, "c": 10.97, "beta": 103.83}, "sites": [["Sr", "2e", 0.2215, 0.25, 0.0662], ["Sr", "2e", 0.2583, 0.25, 0.429], ["Sr", "2e", 0.7605, 0.25, 0.2455], ["Pt", "2e", 0.9302, 0.25, 0.7826], ["Cu", "2e", 0.5705, 0.25, 0.7208]], "relaxed_in": "r²SCAN", "starting_structure": "a calculated one from the Alexandria database"}, "ground_state": {"method": "r²SCAN", "program": "dft", "energy_above_hull_meV_per_atom": 65, "magnetic_order": "none"}, "notes_on_the_results": {"notes": ["The free electrons' plasma energy is 3.03 eV (3.3 at 10° from a, 3.1 nearly perpendicular to the ab plane and 2.7 along b). The plasmon is given for light polarised in the direction in which the crystal conducts best. With the transitions between bands, the lowest plasmon lies at 7.04 eV, where that polarisation's ε₁ rises through zero and ε₂, with the free electrons' part, is 1.5.", "For light polarised in the direction in which the crystal conducts best, the ε₂ of the transitions between bands is already over 1 at 0.3 eV, the lowest energy that is looked at, so no onset is given. A clear window, in which it stays under 1 just above the plasmon, is looked for only where the plasmon lies under 5 eV.", "At 633 nm, depending on the polarisation, the reflectance runs from 41 to 51%, a contrast of 10 points.", "The absorption of a small sphere of it in water has no strong, clear peak between 0.5 and 5 eV, but rises to 101 μm² per μm³ by 5 eV. The sphere's plasmon needs ε₁ near −3.5 and a small ε₂.", "From 6.50 eV to 7.86 eV, ε₁ is negative for one polarisation and positive for another, and that is the widest of several such stretches. But to count as hyperbolic it has to be larger in size than ε₂ in both, and no such range is 0.05 eV wide. Within that stretch it comes nearest at 6.88 eV, where ε is −0.17 + 1.5i at 28° from a and 0.16 + 2.0i along b."]}, "run_times": {"this_property": ["r²SCAN single point with independent-particle optics (10 atoms, 180 k-points, 196 bands, k·p interpolation between the k-points): 57 s on 16 vCPUs (AMD EPYC)."]}}